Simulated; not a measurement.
{"formula": "GeP2", "space_group": "Pa-3", "property": "relaxed structure and formation energy", "method": {"name": "r²SCAN", "program": "dft", "known_error": "On compounds other than oxides and halides in our tests, it missed measured formation enthalpies by 0.06 eV per atom and volumes by 1.6% on average. Its competing phases and elements may have used any of our builds. Put on one zero, their energies agreed within 0.13 meV per atom in nine of ten, but about one magnetic run in fifty ended in another state."}, "notes": ["A learned potential took the relaxation's first steps, and DFT finished it. No distortion of lower symmetry was looked for, except any that an order of spins or orbitals brings, so the crystal may be unstable against one.", "The hull is built from a list of measured and predicted phases of these elements, in the same method. Most of those were relaxed by a learned potential and then loosely by DFT, which in a few left the potential's cell as it was.", "The states at the Fermi level are averaged over about 0.1 eV.", "The formation energy is relative to diamond Ge and black P (measured enthalpies usually start from red P or else from white P, which lies higher).", "The relaxed crystal is itself among the listed phases, one from the Materials Project."], "values": {"formation_energy_eV_per_atom": 0.078, "energy_above_hull_meV_per_atom": 94, "cohesive_energy_eV_per_atom": 3.47, "band_gap_eV": 0.0, "states_at_fermi_level_per_eV_per_atom": 0.22, "unenhanced_sommerfeld_coefficient_mJ_per_K2_per_mol_of_atoms": 0.51, "density_g_per_cm3": 4.21, "volume_Å3_per_atom": 17.71, "magnetic_order": "none", "dimensions_of_bonding": 3, "is_polar": false, "nearest_neighbours_Å": {"P–P": 2.12, "Ge–P": 2.52}, "neighbours": {"Ge": "6 P at 2.52 Å [GeP₆ octahedron, angles 87 to 93°]", "P": "1 P at 2.12 Å and 3 Ge at 2.52 Å"}, "lowest_mixture_of_other_formulas": [{"formula": "GeP", "space_group": "C2/m", "share_of_atoms": 0.667, "formation_energy_eV_per_atom": -0.024, "structure_is_from": "the Materials Project"}, {"formula": "P", "share_of_atoms": 0.333}], "energy_above_that_mixture_meV_per_atom": 94}, "structure": {"cell": {"a": 5.967}, "sites": [["Ge", "4a", 0, 0, 0], ["P", "8c", 0.3974, 0.3974, 0.3974]], "relaxed_in": "r²SCAN", "before_relaxation": {"source": "a calculated one from the Alexandria database", "space_group": "Pa-3", "cell": {"a": 6.011}, "sites": [["Ge", "4a", 0, 0, 0], ["P", "8c", 0.3977, 0.3977, 0.3977]]}}, "notes_on_the_results": {"notes": ["Through its 6 P, Ge shares corners with 12 Ge (Ge–P–Ge 113°).", "Another structure of this formula, one built by analogy with a form of SiP₂, in space group Pbam, whose strongest bonds, judged by their lengths, form layers, lies 93 meV per atom below the crystal. That structure has a formation energy of −0.015 eV per atom and 22.7 Å³ per atom, and is listed with 24 atoms in its primitive cell. On its own mesh of k-points, that structure's gap is 1.4 eV in r²SCAN.", "No moments survive from a start with parallel spins.", "Its electrons could fill whole bands, but these overlap the next by at least 1.43 eV."]}, "run_times": {"relaxation_and_ground_state": ["The learned potential PET-MAD, first guess at the structure, which DFT may not use (12 atoms): 10 s on 4 vCPUs (AMD EPYC).", "r²SCAN single point, 4 runs (12 atoms): from 8 s (54 k-points, spin-polarised) to 17 s (250 k-points, light settings) on 4 vCPUs (Intel Xeon), summing to 47 s.", "r²SCAN relaxation (12 atoms, 250 k-points, 3 steps): 4 s on 16 vCPUs (Intel Xeon).", "r²SCAN single point with band energies (12 atoms, 250 k-points, bands at 69 k-points): 6 s on 16 vCPUs (Intel Xeon).", "Together these used 6.5 vCPU-minutes."]}}